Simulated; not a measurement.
{"formula": "VO3", "space_group": "C2/m", "property": "dielectric response", "method": {"name": "r²SCAN+rVV10 finite displacements for the vibrations and the Born charges, by forces and Berry phases, and HSE06 perturbation theory for the electronic permittivity, at 0 K, in its magnetic order and averaged over that order's domains", "program": "dft", "known_error": "In our tests of this method on magnetic insulators in which HSE06 gave a value, most of them with a U, the electronic permittivity was typically 5% from the measured one (12 crystals, whose mean errors reached 10%), and the static one typically 7% (15, many measured at room temperature, whose mean errors reached 21%), but no tested crystal was made of layers or chains."}, "notes": ["Perturbation theory here doesn't take r²SCAN with spin, so the electronic permittivity is HSE06's, on the same structure.", "The indices and the reflectance, at normal incidence, hold well below the gap and above the vibrations, and the polarisability is by Clausius and Mossotti's relation. A single permittivity is a mean over directions, and the single index and the reflectance follow from the mean electronic permittivity. The principal indices are listed lowest first, and the birefringence is their spread.", "Tensors have x along a and y in the plane of a and b, and a Born tensor is that of the atom at its site's listed position, with a row for each direction of the field. An element's sites are numbered in the structure's order.", "The listed frequencies are harmonic, at Γ and transverse, with each degenerate set given once. Stability away from Γ wasn't calculated.", "The remaining notes are on the crystal's structure and ground state.", "Where the moments lie on non-metals, the gap in r²SCAN+rVV10 can be far narrower than a hybrid functional's.", "r²SCAN+rVV10 can choose the wrong magnetic order, or give one to a crystal that really has none."], "caution": "Some of these results are doubtful; see the notes after them.", "structure": {"cell": {"a": 11.617, "b": 3.59, "c": 10.472, "beta": 94.16}, "sites": [["V", "4i", 0.0751, 0, 0.1486], ["V", "4i", 0.2161, 0, 0.8491], ["O", "4i", 0.0728, 0, 0.2972], ["O", "4i", 0.0744, 0, 0.9096], ["O", "4i", 0.1948, 0, 0.7008], ["O", "4i", 0.2468, 0, 0.1103], ["O", "4i", 0.3879, 0, 0.8819], ["O", "4i", 0.4518, 0, 0.4746]], "relaxed_in": "r²SCAN+rVV10", "starting_structure": "a calculated one from the Alexandria database"}, "values": {"static_permittivity": 12.9, "electronic_permittivity": 3.69, "ionic_permittivity": 9.19, "refractive_index": 1.92, "principal_refractive_indices": [1.619, 2.028, 2.081], "birefringence": 0.462, "reflectance_below_the_gap": 0.099, "electronic_polarisability_Å3_per_formula_unit": 6.14, "static_permittivity_tensor": [[17.1, 0, 0.05], [0, 18.4, 0], [0.05, 0, 3.07]], "electronic_permittivity_tensor": [[4.33, 0, 0.05], [0, 4.11, 0], [0.05, 0, 2.62]], "born_charges_e": [{"site": "V1", "mean": 4.85, "tensor": [[5.92, 0, 0.77], [0, 6.22, 0], [0.13, 0, 2.4]]}, {"site": "V2", "mean": 4.79, "tensor": [[6.2, 0, -0.66], [0, 6.01, 0], [-0.14, 0, 2.17]]}, {"site": "O1", "mean": -0.75, "tensor": [[-0.44, 0, 0], [0, -0.59, 0], [0.11, 0, -1.22]]}, {"site": "O2", "mean": -2.72, "tensor": [[-6.12, 0, 0.06], [0, -1.07, 0], [0.03, 0, -0.97]]}, {"site": "O3", "mean": -0.69, "tensor": [[-0.44, 0, -0.02], [0, -0.49, 0], [-0.1, 0, -1.14]]}, {"site": "O4", "mean": -2.71, "tensor": [[-2.51, 0, 0.02], [0, -4.94, 0], [0.03, 0, -0.69]]}, {"site": "O5", "mean": -2.74, "tensor": [[-2.6, 0, -0.15], [0, -5.14, 0], [-0.05, 0, -0.46]]}, {"site": "O6", "mean": -0.04, "tensor": [[-0.02, 0, -0.02], [0, 0, 0], [-0.02, 0, -0.09]]}], "infrared_active_frequencies_cm-1": [55, 80, 87, 150, 160, 168, 247, 249, 277, 285, 306, 380, 402, 437, 477, 486, 542, 696, 733, 1086, 1110], "permittivity_that_each_adds": [0.01, 0.01, 0.01, 0.1, 0.11, 0.11, 1.07, 0.21, 1.02, 0.24, 1.01, 2.18, 0.04, 0.14, 0.1, 2.32, 0.03, 0.0, 0.42, 0.0, 0.04], "other_optical_frequencies_cm-1": [82, 89, 90, 95, 102, 143, 156, 167, 241, 260, 277, 285, 324, 393, 402, 449, 482, 494, 544, 709, 757, 1089, 1133, 1605], "highest_polar_longitudinal_frequency_cm-1": 1137}, "ground_state": {"method": "r²SCAN+rVV10", "program": "dft", "energy_above_hull_meV_per_atom": 48, "magnetic_order": "antiferromagnetic"}, "notes_on_the_results": {"notes": ["Light that passes straight through the layers has indices of 2.028 and 2.080, which differ by 0.053.", "For a field straight across the layers the static permittivity is 3.07. Of the 9.19 that the ions add to the mean permittivity, 2.32 comes from the vibration at 486 cm⁻¹ (kinetic energy 88% O and 12% V), 2.18 from that at 380 cm⁻¹ (71% O and 29% V) and 1.07 from that at 247 cm⁻¹ (92% O). The lowest vibration that adds 0.1 or more is at 160 cm⁻¹ (62% V and 38% O), and adds 0.11. The polar vibrations' mean frequency, weighted by what each adds and taken over inverse squares, is 323 cm⁻¹. That leaves out those under 150 cm⁻¹, which together add only 0.03.", "The lowest optical vibration's kinetic energy is 95% O, and the highest one's 100% O.", "Where the gap without exact exchange is narrow or closed, as it is here, HSE06's electronic permittivity can be far off.", "The structure's symmetry forbids piezoelectricity.", "A comparison in PBEsol, with a U of 2.4 eV on V, without dispersion forces, on the crystal relaxed again, gave no result. In PBEsol+U the least direct gap is only 0.12 eV, under our limit of 0.3 eV, below which the response to a field may not be converged. That relaxation, and any run in PBEsol with phonons or Berry phases, count in this record's times, but not in its values.", "The remaining notes are on the crystal's structure and ground state.", "Learned potentials relaxed some other structures of this formula and put them higher, and DFT didn't calculate them, so one may still be lower."]}, "run_times": {"this_property": ["r²SCAN+rVV10 finite-difference Γ-point phonons with their ground state (32 atoms, 90 k-points, spin-polarised): 71 min on 16 vCPUs (Intel Xeon).", "r²SCAN+rVV10 single point with Berry-phase polarisation, 49 runs (32 atoms, 144 k-points, spin-polarised): 60 s to 3.9 min each on 16 vCPUs, summing to 1.8 h.", "HSE06 single point (32 atoms, 18 k-points, spin-polarised): 92 s on 16 vCPUs (Intel Xeon).", "HSE06 DFPT permittivity and Born charges with their ground state (32 atoms, 18 k-points, further k-points of its own for the field's response, spin-polarised): 15 min on 32 vCPUs (AMD EPYC).", "PBEsol+U single point, 2 runs (32 atoms, spin-polarised): 13 s (24 k-points) and 59 s (96 k-points) on 16 vCPUs (AMD EPYC).", "PBEsol+U relaxation, 3 runs (32 atoms, spin-polarised): from 24 s (40 k-points, 2 steps) to 84 s (48 k-points, 11 steps) on 16 vCPUs (AMD EPYC), summing to 2.8 min.", "PBEsol+U single point with band energies, 2 runs (32 atoms, 90 k-points, spin-polarised): 65 s (bands at 51 k-points) and 1.7 min (bands at 174 k-points) on 16 vCPUs (AMD EPYC).", "Together these used 58 vCPU-hours."]}}